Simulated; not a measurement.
{"formula": "C8H12Cl6CuN4S2", "space_group": "P-1", "property": "orbital make-up of the electronic states", "method": {"name": "r²SCAN+rVV10, with Löwdin's projections of the states", "program": "our DFT code", "known_error": "In our tests on 61 crystals, our DFT code and VASP agreed within 0.05 eV on a centre and 1 point on a share nine times in ten, but another choice of orbitals often changes a share by 10 to 60% of itself, and typically moves a centre by 0.1 eV, or by 0.3 for an early metal's d and 0.7 for a metal's p."}, "notes": ["Our DFT code projects the states on free atoms' orbitals, made orthogonal by Löwdin's method, and our own script averages over energy, so counts and shares are approximate.", "A shell's centre is the mean energy of the middle 80% of its filled states, over all its element's atoms, and its marks are the means around their 10% and 90% points. Its count includes its share of the bonds, so a formally empty shell has one too.", "Energies are from the valence-band top, and states are counted down to −12 eV. A shell may have gaps between its marks, so its centre is a mean and needn't be a level. Weight in a distant band can pull a mark far out, and the centre too.", "The shares of the highest filled and the lowest empty state are means over any states that are degenerate with them. Those within 0.3 eV can differ, since a flatter band nearby can outweigh that state.", "The rest of the states lies in shells that aren't named, such as most elements' outer s, or in no orbital, as between the atoms. Most metals' empty p shells aren't projected on, so their neighbours' counts and shares take in part of that weight.", "The remaining notes are on the crystal's structure and ground state.", "r²SCAN binds monovalent Cu in halides too weakly against divalent Cu and the metal, by 0.3 to 0.5 eV for each Cu atom in our tests against measurement. So it makes the real CuCl, CuBr and CuI unstable, and halides with less Cu too stable.", "Without a U, the gap in r²SCAN+rVV10 of a compound with moments on an open d shell can be several times too narrow.", "r²SCAN+rVV10 can choose the wrong magnetic order, or give one to a crystal that really has none."], "caution": "Some of these results are doubtful; see the notes after them.", "values": {"filled_shells": {"Cu 3d": {"electrons_per_atom": 9.3, "centre_eV": -2.09, "lower_mark_eV": -3.7, "upper_mark_eV": -0.6}, "C 2p": {"electrons_per_atom": 2.6, "centre_eV": -5.71, "lower_mark_eV": -9.7, "upper_mark_eV": -1.6}, "N 2p": {"electrons_per_atom": 3.8, "centre_eV": -6.47, "lower_mark_eV": -10.7, "upper_mark_eV": -1.3}, "H 1s": {"electrons_per_atom": 0.5, "centre_eV": -7.15, "lower_mark_eV": -10.6, "upper_mark_eV": -4.0}, "S 3p": {"electrons_per_atom": 3.7, "centre_eV": -3.86, "lower_mark_eV": -7.4, "upper_mark_eV": -1.1}, "Cl 3p": {"electrons_per_atom": 5.5, "centre_eV": -2.15, "lower_mark_eV": -4.6, "upper_mark_eV": -0.8}}, "shares_within_0.3_eV_of_the_valence_band_top_percent": {"C 2p": 31, "N 2p": 26, "Cl 3p": 22, "S 3p": 13, "Cu 3d": 6, "H 1s": 1, "the rest": 1}, "shares_within_0.3_eV_of_the_conduction_band_bottom_percent": {"Cu 3d": 52, "Cl 3p": 44, "the rest": 3}, "shares_of_the_highest_filled_state_percent": {"C 2p": 37, "N 2p": 30, "S 3p": 16, "Cl 3p": 13, "Cu 3d": 2, "H 1s": 1, "the rest": 1}, "shares_of_the_lowest_empty_state_percent": {"Cu 3d": 52, "Cl 3p": 44, "C 2p": 1, "the rest": 3}}, "structure": {"cell": {"a": 8.144, "b": 10.863, "c": 11.178, "alpha": 64.78, "beta": 78.72, "gamma": 85.35}, "sites": [["Cu", "2i", 0.2097, 0.2777, 0.2981], ["C", "2i", 0.0041, 0.7159, 0.3063], ["C", "2i", 0.1258, 0.6915, 0.3955], ["C", "2i", 0.2202, 0.5795, 0.4451], ["C", "2i", 0.2676, 0.755, 0.5188], ["C", "2i", 0.2993, 0.7675, 0.9263], ["C", "2i", 0.3272, 0.2568, 0.928], ["C", "2i", 0.459, 0.2066, 0.0108], ["C", "2i", 0.4672, 0.0825, 0.1118], ["N", "2i", 0.1529, 0.7891, 0.4391], ["N", "2i", 0.1683, 0.7063, 0.9241], ["N", "2i", 0.3149, 0.8328, 0.5696], ["N", "2i", 0.4064, 0.711, 0.0118], ["H", "2i", 0, 0.3703, 0.7185], ["H", "2i", 0.1346, 0.6114, 0.9965], ["H", "2i", 0.0979, 0.8834, 0.4071], ["H", "2i", 0.1197, 0.2606, 0.6509], ["H", "2i", 0.0954, 0.7542, 0.853], ["H", "2i", 0.2196, 0.1887, 0.9717], ["H", "2i", 0.2285, 0.4913, 0.4232], ["H", "2i", 0.273, 0.9304, 0.5433], ["H", "2i", 0.2887, 0.3607, 0.9108], ["H", "2i", 0.379, 0, 0.1494], ["H", "2i", 0.399, 0.6105, 0.0802], ["H", "2i", 0.4206, 0.8072, 0.6099], ["S", "2i", 0.3431, 0.5931, 0.5492], ["S", "2i", 0.3566, 0.9334, 0.8174], ["Cl", "2i", 0.0394, 0.4458, 0.1936], ["Cl", "2i", 0.0693, 0.1102, 0.2931], ["Cl", "2i", 0.0613, 0.8646, 0.148], ["Cl", "2i", 0.2779, 0.1541, 0.5002], ["Cl", "2i", 0.4047, 0.2628, 0.7611], ["Cl", "2i", 0.4454, 0.4043, 0.2192]], "relaxed_in": "r²SCAN+rVV10", "starting_structure": "a measured one from the Crystallography Open Database"}, "ground_state": {"method": "r²SCAN+rVV10", "program": "our DFT code", "energy_above_hull_meV_per_atom": 183, "magnetic_order": "antiferromagnetic", "kind_of_order_is_decided_in_this_method": false}, "notes_on_the_results": {"notes": ["What a shell has below the lowest energy that is counted, as in the 2s bands of N, O and F, is left out, so its count can be short. That limit may run through a band here, so the marks and centres of N 2p and H 1s may depend on it.", "The remaining notes are on the crystal's structure and ground state.", "The magnetic order is undecided, since the lowest states are too close to rank with confidence."]}, "run_times": {"this_property": ["Our DFT code, r²SCAN+rVV10 single point with density of states (66 atoms, 36 k-points, 252-point k-mesh for the density of states, spin-polarised): 26 min on 16 vCPUs (Intel Xeon)."]}}